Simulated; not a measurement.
{"formula": "CrZrF6", "space_group": "I4/mmm", "property": "dielectric response", "method": {"name": "r²SCAN+U (U = 1 eV on Cr) finite displacements for the vibrations and the Born charges, by forces and Berry phases, and HSE06 perturbation theory for the electronic permittivity, at 0 K, in its magnetic order and averaged over that order's domains", "program": "dft", "known_error": "In our tests of this method on magnetic insulators in which HSE06 gave a value, most of them with a U, the electronic permittivity was typically 5% from the measured one (12 crystals, whose mean errors reached 10%), and the static one typically 7% (15, many measured at room temperature, whose mean errors reached 21%)."}, "notes": ["Perturbation theory here doesn't take r²SCAN with spin, so the electronic permittivity is HSE06's, on the same structure.", "The indices and the reflectance, at normal incidence, hold well below the gap and above the vibrations, and the polarisability is by Clausius and Mossotti's relation. A single permittivity is a mean over directions, and the single index and the reflectance follow from the mean electronic permittivity. The principal indices are listed lowest first, and the birefringence is their spread.", "Tensors have x along a and y in the plane of a and b, and a Born tensor is that of the atom at its site's listed position, with a row for each direction of the field. An element's sites are numbered in the structure's order.", "The listed frequencies are harmonic, at Γ and transverse, with each degenerate set given once, and a negative one is imaginary. Stability away from Γ wasn't calculated.", "The remaining notes are on the crystal's structure and ground state.", "In our tests on five chlorides and bromides, the gap in r²SCAN with a U was up to 1.5 eV too narrow. We have tested no fluoride, whose gap may be several eV too narrow.", "r²SCAN+U can choose the wrong magnetic order, or give one to a crystal that really has none.", "With a U, an order of the d orbitals can distort a crystal far more than it really does."], "caution": "Some of these results are doubtful; see the notes after them.", "values": {"static_permittivity": 5.77, "electronic_permittivity": 2.05, "ionic_permittivity": 3.72, "refractive_index": 1.43, "principal_refractive_indices": [1.43, 1.43, 1.433], "birefringence": 0.003, "reflectance_below_the_gap": 0.031, "electronic_polarisability_Å3_per_formula_unit": 8.63, "static_permittivity_tensor": [[5.87, 0, 0], [0, 5.87, 0], [0, 0, 5.56]], "electronic_permittivity_tensor": [[2.04, 0, 0], [0, 2.04, 0], [0, 0, 2.05]], "born_charges_e": [{"site": "Cr", "mean": 2.45, "tensor": [[2.55, 0, 0], [0, 2.55, 0], [0, 0, 2.24]]}, {"site": "Zr", "mean": 4.78}, {"site": "F1", "mean": -1.21, "tensor": [[-0.62, 0, 0], [0, -0.62, 0], [0, 0, -2.4]]}, {"site": "F2", "mean": -1.2, "tensor": [[-1.52, -0.95, 0], [-0.95, -1.52, 0], [0, 0, -0.56]]}], "infrared_active_frequencies_cm-1": [100, 182, 195, 216, 327, 510, 515], "permittivity_that_each_adds": [0.84, 0.75, 0.91, 0.06, 0.0, 0.35, 0.81], "other_optical_frequencies_cm-1": [-24, -19, 147, 217, 242, 443, 490, 646], "highest_polar_longitudinal_frequency_cm-1": 660}, "structure": {"cell": {"a": 5.701, "c": 8.592}, "sites": [["Cr", "2a", 0, 0, 0], ["Zr", "2b", 0, 0, 0.5], ["F", "4e", 0, 0, 0.2689], ["F", "8h", 0.2484, 0.2484, 0]], "relaxed_in": "r²SCAN+U (U = 1 eV on Cr)", "starting_structure": "a calculated one from the Materials Project"}, "ground_state": {"method": "r²SCAN+U", "program": "dft", "energy_above_hull_meV_per_atom": 37, "magnetic_order": "antiferromagnetic"}, "notes_on_the_results": {"notes": ["Of the 3.72 that the ions add to the mean permittivity, 0.91 comes from the vibration at 195 cm⁻¹ (kinetic energy 77% F and 17% Zr), 0.84 from that at 100 cm⁻¹ (95% F) and 0.81 from that at 515 cm⁻¹ (83% F and 10% Zr).", "The lowest optical vibration's kinetic energy is 100% F, and the highest one's 100% F.", "The lowest frequency is too near zero to tell whether the crystal would distort, since for such a vibration a real one under 29 cm⁻¹ can't be told from an imaginary one.", "By site, the lowest vibration's kinetic energy is 100% F2.", "The structure's symmetry forbids piezoelectricity.", "For comparison, the crystal was relaxed again and calculated wholly in PBEsol, with a U of 2.8 eV on Cr. Its volume there is 0.1% smaller. That gives a mean electronic permittivity of 2.27 and a static one of 6.07, with the lowest vibration at 18 cm⁻¹. That relaxation, and any run in PBEsol with phonons or Berry phases, count in this record's times, but not in its values.", "The remaining notes are on the crystal's structure and ground state.", "The crystal's relaxation began in space group Fm-3m with 8 atoms in the primitive cell, and didn't keep that symmetry.", "The lowest calculated mixture of competing phases rests on the fitted energy of Cr, with which that metal's compounds are usually off by 0.1 eV for each of its atoms, and seldom by over 0.3. Alloys and other metal-rich compounds of Cr are left out in r²SCAN+U, and one of them might lower the mixture."]}, "run_times": {"this_property": ["r²SCAN+U finite-difference Γ-point phonons with their ground state (16 atoms, 72 k-points, spin-polarised): 9.9 min on 16 vCPUs (AMD EPYC).", "r²SCAN+U single point with Berry-phase polarisation, 9 runs (16 atoms, 100 k-points, spin-polarised): 70 s to 2.5 min each on 4 vCPUs (AMD EPYC), summing to 19 min.", "r²SCAN+U single point with Berry-phase polarisation, 5 runs (16 atoms, 100 k-points, spin-polarised): 49 to 89 s each on 16 vCPUs, summing to 5.6 min.", "HSE06 single point (16 atoms, 16 k-points, spin-polarised): 86 s on 16 vCPUs (AMD EPYC).", "HSE06 DFPT permittivity and Born charges with their ground state (16 atoms, 16 k-points, spin-polarised): 7.8 min on 32 vCPUs (AMD EPYC).", "PBEsol+U single point, 5 runs (16 atoms, spin-polarised): from 6 s (32 k-points) to 16 s (150 k-points) on 4 vCPUs (AMD EPYC), summing to 48 s.", "PBEsol+U search for the lowest filling of the orbitals, 2 runs (16 atoms, 8 k-points, spin-polarised, light settings): 4 to 9 s each on 4 vCPUs (AMD EPYC).", "PBEsol+U relaxation (16 atoms, 32 k-points, spin-polarised, 5 steps): 15 s on 4 vCPUs (AMD EPYC).", "PBEsol+U single point with band energies, 2 runs (16 atoms, 150 k-points, spin-polarised): 8 s (bands at 25 k-points) and 14 s (bands at 59 k-points) on 16 vCPUs (AMD EPYC).", "PBEsol+U DFPT Γ-point phonons, permittivity and Born charges with their ground state (16 atoms, 72 k-points, 288-point k-mesh for the field's response in a reduced basis, spin-polarised): 9.9 min on 16 vCPUs (AMD EPYC).", "Together these used 13 vCPU-hours."]}}